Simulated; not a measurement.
{"formula": "ZnAl2O4", "space_group": "Fd-3m", "property": "point defect", "of": {"defect": "Al vacancy"}, "method": {"name": "HSE06 supercell at one k-point, with the atoms relaxed from where r²SCAN left them after a search in PBEsol, and corrected for its size, with r²SCAN's changes of energy in a larger supercell of 182 atoms", "program": "VASP 6.6.1, with our DFT code for the band gap and the permittivities, and pydefect 0.10.1 for the correction", "known_error": "This sort of defect wasn't checked systematically, but donors' levels deeper than 0.1 eV were 0.3 eV from measured ones on average, and anion vacancies' 0.5 eV; it binds localised holes less deeply than our study in r²SCAN, by up to 2 eV in the widest gaps; those tests had no larger supercell and no relaxation in the hybrid."}, "notes": ["VASP then relaxed the perfect cell and eight of the defect's structures in HSE06, on the same lattice. The perfect cell's atoms hardly moved. The valence-band top is the perfect cell's highest level, moved by r²SCAN's step from its k-point to the true top, and the gap of 6.0 eV is HSE06's by our DFT code.", "Each charge's spin was chosen at a k-point that splits degenerate levels, and in PBEsol unless another came close there, so a higher one may be the true one. Only the nearest neighbours are listed, so longer bonds may be left out.", "The remaining notes are on the crystal's structure and ground state.", "The gap in r²SCAN is typically 20 to 30% too narrow, by our tests."], "caution": "Some of these results are doubtful; see the notes after them.", "structure": {"origin_choice": 2, "cell": {"a": 8.079}, "sites": [["Zn", "8a", 0.125, 0.125, 0.125], ["Al", "16d", 0.5, 0.5, 0.5], ["O", "32e", 0.2641, 0.2641, 0.2641]], "relaxed_in": "r²SCAN", "starting_structure": "a measured one from the Crystallography Open Database"}, "values": {"host_band_gap_eV": 5.99, "stable_charges": null, "transition_levels": [{"charges": "+2/+1", "above_valence_band_eV": null, "below_conduction_band_eV": null}, {"charges": "+1/0", "above_valence_band_eV": null, "below_conduction_band_eV": null}, {"charges": "0/-2", "above_valence_band_eV": null, "below_conduction_band_eV": null}, {"charges": "-2/-3", "above_valence_band_eV": 2.2, "below_conduction_band_eV": 3.79}], "capture_of_a_carrier": {"charge_before": -2, "captures": "electron", "zero_phonon_line_eV": 3.79, "relaxation_energy_eV": 1.21, "mean_phonon_energy_meV": 70, "huang_rhys_factor": 17.2, "classical_barrier_to_nonradiative_capture_eV": 1.38, "emission_peak_if_radiative_eV": 2.58, "emission_width_at_300_K_eV": 0.73}}, "ground_state": {"method": "r²SCAN", "program": "our DFT code", "energy_above_hull_meV_per_atom": 0, "magnetic_order": "none"}, "notes_on_the_results": {"notes": ["Charges from +3 to −3 were calculated, in a supercell of 84 atoms whose images lie 9.9 Å apart. There, at one mean-value k-point, away from Γ, VASP relaxed 39 defect structures with PBEsol, and then, with r²SCAN, the best at each charge that the defect held. A relaxation stops, often at its first step in the second functional, once it is predicted to gain under 4 meV more in the first or 8 meV in the second, and that gain is counted. One that runs out of steps may have up to 50 meV left. The size correction (after Kumagai and Oba) uses a static permittivity of 8.6.", "With r²SCAN, VASP also relaxed the states that are stable or nearly so in a larger supercell, of 182 atoms whose images lie 12.8 Å apart, and corrected them likewise. That changed their energies by −0.03 eV at +1, −0.06 eV at −2 and −0.18 eV at −3. HSE06 wasn't run in that cell, and its energies at those charges are given the same changes. A still larger cell might move a level by up to as much again, either way.", "As the Fermi level rises through the gap, the defect's charge seems to go from +2 to +1, then 0, then −2, then −3. (+2/+1) isn't settled, and came out 0.17 eV above the valence-band top and 5.81 eV below the conduction-band bottom. (+1/0) isn't settled, and came out 1.47 eV above the valence-band top and 4.52 eV below the conduction-band bottom. (0/−2) isn't settled: at a charge of −1, a further hole may well be held like the one before it, but this method can't show by how much. Whatever that state's energy, the charges 0 and −2 cross 1.57 eV above the valence-band top and 4.41 eV below the conduction-band bottom. The charge of 0 may not be stable at all, since the state at a charge of −1 may lie lower. (−2/−3) lies 2.20 eV above the valence-band top and 3.79 eV below the conduction-band bottom.", "Counting from the valence-band top, the study from r²SCAN's energies, in the same gap, has (+1/−2) unsettled at 1.24 eV; (−2/−3) at 2.97 eV. That study's energy at a charge of −2 isn't plain r²SCAN's, whose self-interaction tends to spread a carrier. The trapped hole's energy is taken from its orbital, as calculated in the same structure without that carrier. Not all of that study's levels are settled.", "At a charge of −3, its 6 nearest O (at first 1.91 Å away) move about 0.25 Å outwards. At a charge of −2, with one unpaired electron and 75% of the atoms' spin on one O, its 6 nearest O (at first 1.91 Å away) move about 0.2 Å outwards. At a charge of 0, with three unpaired electrons and 85% of the atoms' spin on six O, its 6 nearest O (at first 1.91 Å away) move about 0.15 Å outwards. At a charge of +1, one O atom nearby moves 1.7 Å, into the empty site, and then has 2 O at 1.45 Å. At a charge of +2, with one unpaired electron and 78% of the atoms' spin on one O, one O atom nearby moves 1.9 Å, into the empty site, and then has 2 O at 1.46 Å.", "At a charge of −1 and +3 the run of a structure that isn't among the stable ones in r²SCAN didn't finish soundly, and is left out.", "The defect's own relaxation in HSE06 gained 0.35 eV at +2, 0.13 eV at +1, 0.07 eV at 0, 0.01 eV at −2 and 0.01 eV at −3. With self-interaction taken out, the study in r²SCAN traps a hole 2.97 eV from the valence-band top, at a charge of −2. Methods can differ by half an eV or more on such a carrier, even on one structure.", "At a charge of −2 the defect can capture an electron from the conduction-band bottom, which frees 3.79 eV. The atoms then move, by 1.5 amu^½ Å in mass-weighted distance, and give 1.21 eV to phonons, so the emission peaks at 2.58 eV. Of that relaxation, 0.43 eV is the correction for the cell's size, mostly for the ions' polarisation beyond it. The motion and its forces are only those within the cell. By the forces that set off that motion, the phonons' mean energy is 70 meV, and so the Huang–Rhys factor is 17. That makes the band 0.69 eV wide at half its height in the cold, and 0.73 eV at 300 K. The two states' parabolas cross 1.4 eV up, which is the classical barrier to capture without light. Any error in HSE06's gap passes into these energies. Stiff modes rule the phonons' mean energy, so the Huang–Rhys factor is a lower bound. In our one test, HSE06 put the emission of C in GaN 0.6 eV too low.", "At a charge of −1 or above, the vacancy's holes can bond the anions around it in many ways. So further starting structures brought those anions together, or moved one towards the empty site. The most promising new structures, if any, were also relaxed in r²SCAN, and count where it finds them clearly lower. A still lower one isn't ruled out. That near the valence-band top, and at so high a charge, (+2/+1) may not lie in the gap at all, given the error of the correction for the cell's size.", "The study in r²SCAN has these doubts, which the hybrid hasn't tested. With the Fermi level at the valence-band top, Zn on Al's site and a distant vacancy of Zn together cost 0.7 eV less, so there this vacancy may turn into such a pair.", "HSE06 often makes so wide a gap too narrow, by a few tenths of an eV or, in the widest, by over 2 eV, so levels may lie further from one edge or both than is given, and one just inside the true gap may be missed."]}, "run_times": {"this_property": ["Our DFT code, r²SCAN single point (14 atoms, 4×4×4 k-mesh): 7 s on 4 vCPUs (Intel Xeon Platinum 8488C).", "Our DFT code, HSE06 single point (14 atoms, 4×4×4 k-mesh): 12 s on 16 vCPUs (AMD EPYC).", "Our DFT code, r²SCAN single point with band energies (14 atoms, 5×5×5 k-mesh, bands at 4 k-points): 7 s on 4 vCPUs (AMD EPYC).", "Our DFT code, r²SCAN DFPT Γ-point phonons, permittivity and Born charges with their ground state (14 atoms, 4×4×4 k-mesh, further k-points of its own for the field's response): 27 s on 4 vCPUs (Intel Xeon 6975P-C).", "pydefect, finite-size charge corrections, 59 runs: 2 to 4 s each on 4 vCPUs, summing to 2.2 min.", "Its runs, timed or not, include those on the perfect crystal, and the semilocal search for the defect's structures."]}}